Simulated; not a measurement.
{"formula": "Rb3Nd2TbO6", "space_group": "C2/m", "property": "Bader charges", "method": {"name": "r²SCAN, with Bader's analysis of the density", "program": "our DFT code", "known_error": "In our tests on ten compounds of lanthanides with 4f in the core, our DFT code's charge on the lanthanide was 0.03 to 0.08 e higher than VASP's, and no other element's differed by more."}, "notes": ["A Bader charge is not an oxidation state: in a salt it's usually smaller, and in an alloy it also counts how the atoms share the space.", "Our own script averages the atoms' charges, and gives any maximum of the density on a bond between two like atoms of a non-metal or metalloid to those atoms.", "The remaining notes are on the crystal's structure and ground state.", "Nd and Tb are calculated as trivalent, with their 4f electrons held in the core, so those moments and levels are left out. Their PAW files are pslibrary's, regenerated with an added f projector that was set by agreement with VASP.", "Tb's filled 4f level can really lie above the anions' bands, and narrow the gap greatly.", "The gap in r²SCAN is usually too narrow, unless a real 4f level lies inside it."], "values": {"mean_charges_e": {"Rb": 0.8, "Nd": 2.11, "Tb": 2.12, "O": -1.46}, "mean_basin_volumes_Å3": {"Rb": 24.1, "Nd": 17.3, "Tb": 14.6, "O": 16.5}}, "structure": {"cell": {"a": 6.232, "b": 10.794, "c": 6.867, "beta": 107.6}, "sites": [["Rb", "2a", 0, 0, 0], ["Rb", "4g", 0, 0.3344, 0], ["Nd", "4h", 0, 0.1667, 0.5], ["Tb", "2d", 0, 0.5, 0.5], ["O", "4i", 0.2363, 0, 0.6805], ["O", "8j", 0.222, 0.3381, 0.6804]], "relaxed_in": "r²SCAN", "starting_structure": "a calculated one from the Alexandria database"}, "ground_state": {"method": "r²SCAN", "program": "our DFT code", "energy_above_hull_meV_per_atom": 4, "magnetic_order_without_4f_moments": "none"}, "run_times": {"this_property": ["Our DFT code, r²SCAN single point with Bader charges (12 atoms, 180 k-points): 12 s on 4 vCPUs (AMD EPYC)."]}}